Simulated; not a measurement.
{"formula": "LaAlTeO6", "space_group": "P-31c", "property": "electric field gradients and quadrupole couplings", "method": {"name": "r²SCAN", "program": "dft", "known_error": "In our tests on 74 crystals, 83 quadrupole couplings of various elements lay typically 10% from the measured ones, and within 25% four times in five, though small ones can be far off."}, "notes": ["The gradients are for atoms at rest. Vzz is the tensor's principal value of largest size. A coupling is the size of eQVzz/h, for the isotope's tabulated quadrupole moment Q (Stone, IAEA, INDC(NDS)-0833, 2021).", "Spin–orbit coupling is left out, which can move the gradients at and beside Te. In our tests it moved some heavy elements' by next to nothing, and Bi's in Bi₂Se₃ by over half.", "The remaining notes are on the crystal's structure and ground state.", "The gap in r²SCAN is typically 20 to 30% too narrow, by our tests."], "values": {"sites": {"La": {"Vzz_1e21_V_per_m2": -12.6, "asymmetry": 0.0, "isotope": "139La", "quadrupole_coupling_size_MHz": 62.6, "highest_NQR_line_MHz": 13.4}, "Al": {"Vzz_1e21_V_per_m2": 0.32, "asymmetry": 0.0, "Vzz_axis": "along c", "isotope": "27Al", "quadrupole_coupling_size_MHz": 1.14, "highest_NQR_line_MHz": 0.343}, "Te": {"Vzz_1e21_V_per_m2": 1.92, "asymmetry": 0.0}, "O": {"Vzz_1e21_V_per_m2": 9.89, "asymmetry": 0.34, "isotope": "17O", "quadrupole_coupling_size_MHz": 6.12, "highest_NQR_line_MHz": 1.8}}}, "structure": {"cell": {"a": 5.069, "c": 10.484}, "sites": [["La", "2b", 0, 0, 0], ["Al", "2c", "1/3", "2/3", 0.25], ["Te", "2d", "2/3", "1/3", 0.25], ["O", "12i", 0.0018, 0.3771, 0.1478]], "relaxed_in": "r²SCAN", "starting_structure": "a calculated one from the Alexandria database"}, "ground_state": {"method": "r²SCAN", "program": "dft", "energy_above_hull_meV_per_atom": 0, "magnetic_order": "none"}, "notes_on_the_results": {"notes": ["By Löwdin's projections, Al's p orbital along the axis of Vzz holds 0.43 electrons, and the two across it 0.44 each on average. These counts move charge from anions to cations, so they compare only between sites with like neighbours, and to about 0.03 electron. In our tests an imbalance of under 0.2 electron followed the gradient poorly."]}, "run_times": {"this_property": ["r²SCAN single point with electric field gradients (18 atoms, 256 k-points): 12 s on 4 vCPUs (AMD EPYC).", "r²SCAN single point (18 atoms, 256 k-points): 23 s on 4 vCPUs (AMD EPYC).", "Together these used 2.3 vCPU-minutes."]}}